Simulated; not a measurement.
{"formula": "PdCu6Zn2", "space_group": "C2/m", "property": "orbital make-up of the electronic states", "method": {"name": "r²SCAN, with Löwdin's projections of the states", "program": "our DFT code", "known_error": "In our tests on 61 crystals, our DFT code and VASP agreed within 0.05 eV on a centre and 1 point on a share nine times in ten, but another choice of orbitals often changes a share by 10 to 60% of itself, and typically moves a centre by 0.1 eV, or by 0.3 for an early metal's d and 0.7 for a metal's p."}, "notes": ["Our DFT code projects the states on free atoms' orbitals, made orthogonal by Löwdin's method, and our own script averages over energy, so counts and shares are approximate.", "A shell's centre is the mean energy of the middle 80% of its filled states, over all its element's atoms, and its marks are the means around their 10% and 90% points. Its count includes its share of the bonds, so a formally empty shell has one too.", "In our tests against measurement (in arXiv:1505.05245 and arXiv:2007.11150), r²SCAN put the d states of Zn and Cd 1.6 to 3.2 eV too high.", "Energies are from the Fermi level, and states are counted down to −12 eV, or −17 for Zn 3d. A shell may have gaps between its marks, so its centre is a mean and needn't be a level. Weight in a distant band can pull a mark far out, and the centre too.", "Densities of states are of both spins, and are converged to about 5%, except beside narrow peaks and in dips. Those at the Fermi level are averaged over about 0.1 eV, so beside a steep edge they take in its tail."], "caution": "Some of these results are doubtful; see the notes after them.", "values": {"filled_shells": {"Pd 4d": {"electrons_per_atom": 9.6, "centre_eV": -3.34, "lower_mark_eV": -5.4, "upper_mark_eV": -1.6}, "Cu 3d": {"electrons_per_atom": 9.8, "centre_eV": -3.07, "lower_mark_eV": -4.5, "upper_mark_eV": -1.9}, "Zn 3d": {"electrons_per_atom": 10.0, "centre_eV": -7.63, "lower_mark_eV": -7.8, "upper_mark_eV": -7.0}}, "states_at_the_fermi_level_per_eV_per_atom": 0.28, "mean_states_per_eV_per_atom_in_ranges_from_the_fermi_level": {"−1.5 to 0 eV": 0.36, "−0.3 to 0 eV": 0.28, "0 to 0.3 eV": 0.28, "0 to 1.5 eV": 0.27}, "shares_at_the_fermi_level_percent": {"Cu 3d": 22, "Pd 4d": 8, "Zn 3d": 1, "the rest": 70}, "states_at_the_fermi_level_per_eV_per_atom_of_its_element": {"Pd 4d": 0.2, "Cu 3d": 0.092, "Zn 3d": 0.008}}, "structure": {"cell": {"a": 8.214, "b": 3.661, "c": 7.764, "beta": 108.87}, "sites": [["Pd", "2a", 0, 0, 0], ["Cu", "4i", 0.0021, 0, 0.3413], ["Cu", "4i", 0.3343, 0, 0.4459], ["Cu", "4i", 0.3355, 0, 0.1191], ["Zn", "4i", 0.3289, 0, 0.7732]], "relaxed_in": "r²SCAN", "starting_structure": "a calculated one from the Alexandria database"}, "ground_state": {"method": "r²SCAN", "program": "our DFT code", "energy_above_hull_meV_per_atom": 36, "magnetic_order": "none"}, "notes_on_the_results": {"notes": ["Within 1.5 eV of the Fermi level the density of states, per eV and atom and averaged over about 0.1 eV, is highest (0.59) at the lower end of that range. Within 1.5 eV of the Fermi level it is lowest (0.23) at the upper end of that range.", "The rest of the states lies in shells that aren't named, such as most elements' outer s, or in no orbital, as between the atoms. At the Fermi level it is so large that the named shells are a poor description. Most metals' empty p shells aren't projected on, so their neighbours' counts and shares take in part of that weight."]}, "run_times": {"this_property": ["Our DFT code, r²SCAN single point with density of states (9 atoms, 11×11×11 k-mesh, 21×21×21 k-mesh for the density of states): 3.4 min on 16 vCPUs (Intel Xeon)."]}}